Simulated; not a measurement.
{"formula": "Ca2PtGe", "space_group": "Amm2", "property": "band gap", "method": {"name": "HSE06, without phonons or spin–orbit coupling", "program": "dft", "known_error": "In our tests HSE06 closed several narrow gaps, of up to 0.3 eV, and an optical one of 0.75 eV. A zero can also be false where the real crystal has a lower symmetry."}, "values": {"band_gap_eV": 0.0, "band_gap_with_spin_orbit_eV": null}, "structure": {"cell": {"a": 4.443, "b": 4.491, "c": 9.979}, "sites": [["Ca", "2a", 0, 0, 0], ["Ca", "2b", 0.5, 0, 0.2902], ["Pt", "2a", 0, 0, 0.7007], ["Ge", "2b", 0.5, 0, 0.5955]], "relaxed_in": "r²SCAN", "starting_structure": "a calculated one from the Alexandria database"}, "ground_state": {"method": "r²SCAN", "program": "dft", "energy_above_hull_meV_per_atom": 70, "band_gap_eV": 0.0, "band_gap_with_spin_orbit_eV": 0.0, "magnetic_order": "none"}, "notes_on_the_results": {"notes": ["HSE06 with spin–orbit coupling wasn't run, since so plain a metal would have no gap with it either."]}, "run_times": {"this_property": ["HSE06 single point with band energies (4 atoms, 162 k-points, bands at 10 k-points): 15 s on 16 vCPUs (AMD EPYC)."]}}